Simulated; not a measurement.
{"formula": "Rb2UOs3O12", "space_group": "C2", "property": "Bader charges", "method": {"name": "r²SCAN, with Bader's analysis of the density", "program": "our DFT code", "known_error": "In our tests on over 100 crystals, our DFT code's and VASP's mean charges of an element differed by 0.01 e in the median, and by about 0.3 e at most, in perchlorates, where our DFT code's match a calculation with all the electrons."}, "notes": ["Sites are numbered by element in the order of the structure's list, and are given only where an element's atoms differ by 0.05 e or more.", "A Bader charge is not an oxidation state: in a salt it's usually smaller, and in an alloy it also counts how the atoms share the space.", "Our own script averages the atoms' charges, and gives any maximum of the density on a bond between two like atoms of a non-metal or metalloid to those atoms.", "Electrons between the atoms, as in an electride, count as an atom's unless the density has a maximum there.", "The values leave out spin–orbit coupling.", "The remaining notes are on the crystal's structure and ground state.", "Without a U, r²SCAN can turn an insulating oxide or halide with moments into a metal.", "The magnetic orders were compared without spin–orbit coupling, which is strong on Os, and can change which is lowest.", "r²SCAN can give a metal moments that are too large, or that the real one lacks, and can choose the wrong order."], "values": {"mean_charges_e": {"Rb": 0.92, "U": 2.98, "Os": 2.5, "O": -1.03}, "charges_of_unlike_sites_e": {"O1": -1.07, "O2": -0.99, "O3": -0.96, "O4": -1.07, "O5": -1.07, "O6": -0.99}, "mean_basin_volumes_Å3": {"Rb": 29.3, "U": 14.3, "Os": 10.4, "O": 14.4}}, "structure": {"cell": {"a": 12.42, "b": 7.211, "c": 7.464, "beta": 123.79}, "sites": [["Rb", "4c", 0.1142, 0, 0.8513], ["U", "2a", 0, 0.4823, 0], ["Os", "2b", 0, 0.4784, 0.5], ["Os", "4c", 0.2496, 0.2303, 0.5006], ["O", "4c", 0.075, 0.4758, 0.8092], ["O", "4c", 0.1147, 0.28, 0.5421], ["O", "4c", 0.1178, 0.6605, 0.5348], ["O", "4c", 0.1301, 0.2738, 0.1911], ["O", "4c", 0.1324, 0.6875, 0.1881], ["O", "4c", 0.1949, 0.9785, 0.4626]], "relaxed_in": "r²SCAN", "starting_structure": "a calculated one from the Alexandria database"}, "ground_state": {"method": "r²SCAN", "program": "our DFT code", "energy_above_hull_meV_per_atom": 0, "magnetic_order": "antiferromagnetic"}, "notes_on_the_results": {"notes": ["The remaining notes are on the crystal's structure and ground state.", "The crystal's relaxation began in space group R-3m with 18 atoms in the primitive cell, and didn't keep that symmetry.", "Against the structure on which the magnetic orders were first compared, the lowest one's relaxation shifts atoms by up to 0.16 Å."]}, "run_times": {"this_property": ["Our DFT code, r²SCAN single point with Bader charges (36 atoms, 168 k-points, spin-polarised): 2.0 min on 16 vCPUs (AMD EPYC)."]}}